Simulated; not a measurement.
{"formula": "C3H7NO2", "space_group": "Pna2_1", "property": "orbital make-up of the electronic states", "method": {"name": "r²SCAN+rVV10, with Löwdin's projections of the states", "program": "our DFT code", "known_error": "In our tests on 61 crystals, our DFT code and VASP agreed within 0.05 eV on a centre and 1 point on a share nine times in ten, but another choice of orbitals often changes a share by 10 to 60% of itself, and typically moves a centre by 0.1 eV, or by 0.3 for an early metal's d and 0.7 for a metal's p."}, "notes": ["Our DFT code projects the states on free atoms' orbitals, made orthogonal by Löwdin's method, and our own script averages over energy, so counts and shares are approximate.", "A shell's centre is the mean energy of the middle 80% of its filled states, over all its element's atoms, and its marks are the means around their 10% and 90% points. Its count includes its share of the bonds, so a formally empty shell has one too.", "What a shell has below the lowest energy that is counted, as in the 2s bands of N, O and F, is left out, so its count can be short.", "Energies are from the valence-band top, and states are counted down to −12 eV. A shell may have gaps between its marks, so its centre is a mean and needn't be a level. Weight in a distant band can pull a mark far out, and the centre too.", "The shares of the highest filled and the lowest empty state are means over any states that are degenerate with them. Those within 0.3 eV can differ, since a flatter band nearby can outweigh that state.", "The rest of the states lies in shells that aren't named, such as most elements' outer s, or in no orbital, as between the atoms.", "The remaining notes are on the crystal's structure and ground state.", "In a crystal of molecules, the gap in r²SCAN+rVV10 was typically 35 to 45% narrower than by G₀W₀ in our tests."], "values": {"filled_shells": {"C 2p": {"electrons_per_atom": 2.6, "centre_eV": -4.75, "lower_mark_eV": -8.8, "upper_mark_eV": -2.4}, "H 1s": {"electrons_per_atom": 0.6, "centre_eV": -5.53, "lower_mark_eV": -9.8, "upper_mark_eV": -2.8}, "O 2p": {"electrons_per_atom": 4.7, "centre_eV": -2.51, "lower_mark_eV": -6.6, "upper_mark_eV": -0.3}, "N 2p": {"electrons_per_atom": 4.0, "centre_eV": -6.73, "lower_mark_eV": -8.8, "upper_mark_eV": -3.2}}, "shares_within_0.3_eV_of_the_valence_band_top_percent": {"O 2p": 80, "C 2p": 12, "N 2p": 3, "H 1s": 2, "the rest": 3}, "shares_within_0.3_eV_of_the_conduction_band_bottom_percent": {"C 2p": 49, "O 2p": 30, "H 1s": 9, "N 2p": 1, "the rest": 11}, "shares_of_the_highest_filled_state_percent": {"O 2p": 84, "C 2p": 11, "H 1s": 3, "N 2p": 1, "the rest": 2}, "shares_of_the_lowest_empty_state_percent": {"C 2p": 44, "O 2p": 27, "H 1s": 16, "N 2p": 2, "the rest": 11}}, "structure": {"cell": {"a": 11.773, "b": 5.852, "c": 5.81}, "sites": [["C", "4a", 0.0902, -0.0022, 0], ["C", "4a", 0.1442, 0.3031, 0.2864], ["C", "4a", 0.1637, 0.2071, 0.0443], ["H", "4a", 0.0003, 0.0434, 0.0039], ["H", "4a", 0.0566, 0.4434, 0.8813], ["H", "4a", 0.106, 0.8661, 0.1286], ["H", "4a", 0.1095, 0.9271, 0.8305], ["H", "4a", 0.1516, 0.3166, 0.7042], ["H", "4a", 0.1963, 0.5188, 0.8928], ["H", "4a", 0.2535, 0.1631, 0.0249], ["O", "4a", 0.0896, 0.4843, 0.3084], ["O", "4a", 0.1856, 0.1856, 0.4494], ["N", "4a", 0.1391, 0.3848, 0.8693]], "relaxed_in": "r²SCAN+rVV10", "starting_structure": "a measured one from the Crystallography Open Database"}, "ground_state": {"method": "r²SCAN+rVV10", "program": "our DFT code", "energy_above_hull_meV_per_atom": 75, "magnetic_order": "none"}, "notes_on_the_results": {"notes": ["The remaining notes are on the crystal's structure and ground state.", "Its volume ends 5% smaller than in the measured structure from which it began. The calculation leaves out thermal and zero-point expansion."]}, "run_times": {"this_property": ["Our DFT code, r²SCAN+rVV10 single point with density of states (52 atoms, 75 k-points, 500-point k-mesh for the density of states): 1.7 min on 16 vCPUs (Intel Xeon)."]}}